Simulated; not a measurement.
{"formula": "C18H12BrNO3", "space_group": "P1", "property": "Bader charges", "method": {"name": "r²SCAN+rVV10, with Bader's analysis of the density", "program": "our DFT code", "known_error": "In our tests on over 100 crystals, our DFT code's and VASP's mean charges of an element differed by 0.01 e in the median, and by about 0.3 e at most, in perchlorates, where our DFT code's match a calculation with all the electrons."}, "notes": ["Sites are numbered by element in the order of the structure's list, and are given only where an element's atoms differ by 0.05 e or more.", "A Bader charge is not an oxidation state: in a salt it's usually smaller, and in an alloy it also counts how the atoms share the space.", "Our own script averages the atoms' charges, and gives any maximum of the density on a bond between two like atoms of a non-metal or metalloid to those atoms.", "The remaining notes are on the crystal's structure and ground state.", "In a crystal of molecules, the gap in r²SCAN+rVV10 was typically 35 to 45% narrower than by G₀W₀ in our tests."], "caution": "The crystal's structure or ground state is in some doubt; see the notes after the results.", "structure": {"cell": {"a": 9.63, "b": 9.769, "c": 10.229, "alpha": 110.2, "beta": 98.4, "gamma": 116.11}, "sites": [["C", "1a", 0, 0, 0], ["C", "1a", 0.005, 0.7435, 0.8725], ["C", "1a", 0.081, 0.9234, 0.9394], ["C", "1a", 0.2443, 0.7546, 0.6206], ["C", "1a", 0.2686, 0.7049, 0.4833], ["C", "1a", 0.2745, 0.0841, 0.4517], ["C", "1a", 0.2799, 0.1783, 0.3748], ["C", "1a", 0.3577, 0.4262, 0.9324], ["C", "1a", 0.3388, 0.1667, 0.6066], ["C", "1a", 0.3467, 0.3542, 0.4532], ["C", "1a", 0.3733, 0.8915, 0.7478], ["C", "1a", 0.4104, 0.4367, 0.6082], ["C", "1a", 0.409, 0.3438, 0.6859], ["C", "1a", 0.4213, 0.792, 0.4745], ["C", "1a", 0.484, 0.4298, 0.8548], ["C", "1a", 0.5245, 0.699, 0.9917], ["C", "1a", 0.5319, -0.0136, 0.743], ["C", "1a", 0.5559, 0.9338, 0.6034], ["C", "1a", 0.6011, 0.6206, 0.9251], ["C", "1a", 0.6006, 0.8779, 0.0637], ["C", "1a", 0.6649, 0.1311, 0.8726], ["C", "1a", 0.7159, 0.0269, 0.6028], ["C", "1a", 0.7563, 0.9763, 0.0651], ["C", "1a", 0.7606, 0.7165, 0.9254], ["C", "1a", 0.7739, 0.7456, 0.5132], ["C", "1a", 0.7853, -0.0026, 0.4806], ["C", "1a", 0.7807, 0.5977, 0.4619], ["C", "1a", 0.7965, 0.8384, 0.4328], ["C", "1a", 0.8199, 0.2177, 0.8673], ["C", "1a", 0.8113, 0.5424, 0.3308], ["C", "1a", 0.8287, 0.7834, 0.3022], ["C", "1a", 0.8387, 0.8996, 0.9966], ["C", "1a", 0.8424, 0.1617, 0.7312], ["C", "1a", 0.8358, 0.6362, 0.2512], ["C", "1a", 0.8467, 0.6413, 0.8635], ["C", "1a", 0.9578, 0.1658, 0.5584], ["H", "1a", 0.0589, 0.1563, 0.5303], ["H", "1a", 0.0599, 0.1388, 0.0542], ["H", "1a", 0.0718, 0.685, 0.8289], ["H", "1a", 0.1222, 0.6841, 0.6239], ["H", "1a", 0.2054, 1.0032, 0.9456], ["H", "1a", 0.1649, 0.596, 0.3847], ["H", "1a", 0.2299, 0.3217, 0.8684], ["H", "1a", 0.2208, -0.0534, 0.3919], ["H", "1a", 0.2316, 0.1147, 0.2542], ["H", "1a", 0.3351, 0.0931, 0.6661], ["H", "1a", 0.356, 0.9303, 0.8539], ["H", "1a", 0.3517, 0.4281, 0.3938], ["H", "1a", 0.4402, 0.7528, 0.3692], ["H", "1a", 0.4637, 0.5743, 0.6681], ["H", "1a", 0.5393, 0.3636, 0.8856], ["H", "1a", 0.6426, 0.1718, 0.9761], ["H", "1a", 0.7174, -0.0079, 0.3817], ["H", "1a", 0.7492, 0.7869, 0.6154], ["H", "1a", 0.7618, 0.5257, 0.5245], ["H", "1a", 0.7876, 0.5026, 0.8103], ["H", "1a", 0.82, 0.115, 0.1226], ["H", "1a", 0.8166, 0.4272, 0.2917], ["H", "1a", 0.8482, 0.8566, 0.2403], ["H", "1a", 0.8605, 0.595, 0.1491], ["O", "1a", 0.4158, 0.2783, 0.0496], ["O", "1a", 0.3691, 0.5844, 0.98], ["O", "1a", 0.416, 0.5024, 0.191], ["O", "1a", 0.9234, 0.4003, 0.5919], ["O", "1a", 0.9581, 0.2765, 0.3889], ["O", "1a", 0.9921, 0.233, 0.7121], ["N", "1a", 0.4031, 0.4028, 0.0724], ["N", "1a", 0.9472, 0.295, 0.5103], ["Br", "1a", 0.4922, -0.0201, 0.1599], ["Br", "1a", 1.0044, 0.4054, 0.0373]], "relaxed_in": "r²SCAN+rVV10", "starting_structure": "a measured one from the Crystallography Open Database"}, "values": {"mean_charges_e": {"C": 0.04, "H": 0.07, "O": -0.7, "N": 0.49, "Br": -0.05}, "charges_of_unlike_sites_e": {"C1": -0.05, "C2": -0.03, "C3": -0.04, "C4": -0.04, "C5": -0.04, "C6": -0.05, "C7": -0.05, "C8": 0.71, "C9": -0.06, "C10": -0.03, "C11": -0.05, "C12": -0.05, "C13": -0.05, "C14": -0.03, "C15": 0.04, "C16": 0.48, "C17": 0.0, "C18": 0.01, "C19": 0.01, "C20": -0.08, "C21": 0.02, "C22": 0.02, "C23": 0.02, "C24": 0.01, "C25": -0.04, "C26": 0.04, "C27": -0.02, "C28": -0.04, "C29": -0.08, "C30": -0.04, "C31": -0.05, "C32": -0.01, "C33": 0.46, "C34": -0.05, "C35": -0.03, "C36": 0.73, "H1": 0.14, "H2": 0.05, "H3": 0.07, "H4": 0.08, "H5": 0.07, "H6": 0.06, "H7": 0.15, "H8": 0.06, "H9": 0.06, "H10": 0.06, "H11": 0.05, "H12": 0.08, "H13": 0.08, "H14": 0.05, "H15": 0.08, "H16": 0.09, "H17": 0.07, "H18": 0.05, "H19": 0.07, "H20": 0.06, "H21": 0.1, "H22": 0.05, "H23": 0.05, "H24": 0.05, "O1": -0.5, "O2": -1.13, "O3": -0.46, "O4": -0.47, "O5": -0.49, "O6": -1.14}, "mean_basin_volumes_Å3": {"C": 10.6, "H": 6.5, "O": 16.1, "N": 7.0, "Br": 37.0}}, "ground_state": {"method": "r²SCAN+rVV10", "program": "our DFT code", "energy_above_hull_meV_per_atom": 352, "magnetic_order": "none"}, "notes_on_the_results": {"notes": ["The basins leave out 5% of the cell, where the density is under 0.001 electrons per bohr³.", "The remaining notes are on the crystal's structure and ground state.", "The crystal's relaxation moved far from the starting structure.", "Its volume ends 7% smaller than in the measured structure from which it began. The calculation leaves out thermal and zero-point expansion."]}, "run_times": {"this_property": ["Our DFT code, r²SCAN+rVV10 single point with Bader charges (70 atoms, 4×4×4 k-mesh): 2.1 min on 16 vCPUs (Intel Xeon)."]}}